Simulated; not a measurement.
{"formula": "Cr3Mn3B8", "space_group": "Pmm2", "property": "electric field gradients and quadrupole couplings", "method": {"name": "r²SCAN", "program": "dft", "known_error": "In our tests on 74 crystals, none a known magnet or with a U, 83 quadrupole couplings lay typically 10% from the measured ones, but small ones can be far off, and in four salts with nearly degenerate d orbitals Fe's Mössbauer splittings were mostly 1.6 to 3 times too large."}, "notes": ["The gradients are for atoms at rest. Vzz is the tensor's principal value of largest size. A coupling is the size of eQVzz/h, for the isotope's tabulated quadrupole moment Q (Stone, IAEA, INDC(NDS)-0833, 2021). A site's number counts its element's sites in the structure's order.", "The gradients are those of the magnetic state, whose order, uneven filling of the orbitals or slight distortion can give a site a gradient or an asymmetry that the structure's symmetry forbids. Where it makes a site's atoms differ, the largest is given. An NQR line leaves out the hyperfine field of that order, which would split it.", "The remaining notes are on the crystal's structure and ground state.", "r²SCAN puts the magnetic metals Cr, Fe and Co too low in energy beside many of their compounds, so one that has been made can seem unstable, most of all where that element is among its competing phases.", "r²SCAN can give a metal moments that are too large, or that the real one lacks, and can choose the wrong order."], "caution": "Some of these results are doubtful; see the notes after them.", "values": {"sites": {"Cr1": {"Vzz_1e21_V_per_m2": -2.84, "asymmetry": 0.05, "isotope": "53Cr", "quadrupole_coupling_size_MHz": 10.3, "highest_NQR_line_MHz": 5.16}, "Cr2": {"Vzz_1e21_V_per_m2": -4.26, "asymmetry": 0.59, "isotope": "53Cr", "quadrupole_coupling_size_MHz": 15.4, "highest_NQR_line_MHz": 8.15}, "Cr3": {"Vzz_1e21_V_per_m2": -3.41, "asymmetry": 0.45, "isotope": "53Cr", "quadrupole_coupling_size_MHz": 12.4, "highest_NQR_line_MHz": 6.4}, "Mn1": {"Vzz_1e21_V_per_m2": 1.74, "asymmetry": 0.85, "isotope": "55Mn", "quadrupole_coupling_size_MHz": 13.9, "highest_NQR_line_MHz": 3.76}, "Mn2": {"Vzz_1e21_V_per_m2": 2.32, "asymmetry": 0.72, "isotope": "55Mn", "quadrupole_coupling_size_MHz": 18.5, "highest_NQR_line_MHz": 5.13}, "Mn3": {"Vzz_1e21_V_per_m2": 1.19, "asymmetry": 0.34, "isotope": "55Mn", "quadrupole_coupling_size_MHz": 9.51, "highest_NQR_line_MHz": 2.79}, "B1": {"Vzz_1e21_V_per_m2": -0.25, "asymmetry": 0.61, "Vzz_axis": "along b", "isotope": "11B", "quadrupole_coupling_size_MHz": 0.241, "highest_NQR_line_MHz": 0.128}, "B2": {"Vzz_1e21_V_per_m2": -0.43, "asymmetry": 0.29, "Vzz_axis": "along b", "isotope": "11B", "quadrupole_coupling_size_MHz": 0.422, "highest_NQR_line_MHz": 0.214}, "B3": {"Vzz_1e21_V_per_m2": -0.53, "asymmetry": 0.33, "Vzz_axis": "along c (towards a neighbouring B)", "isotope": "11B", "quadrupole_coupling_size_MHz": 0.517, "highest_NQR_line_MHz": 0.263}, "B4": {"Vzz_1e21_V_per_m2": -0.57, "asymmetry": 0.4, "Vzz_axis": "along c (towards a neighbouring B)", "isotope": "11B", "quadrupole_coupling_size_MHz": 0.562, "highest_NQR_line_MHz": 0.288}, "B5": {"Vzz_1e21_V_per_m2": -0.48, "asymmetry": 0.33, "Vzz_axis": "along c (towards a neighbouring B)", "isotope": "11B", "quadrupole_coupling_size_MHz": 0.475, "highest_NQR_line_MHz": 0.242}, "B6": {"Vzz_1e21_V_per_m2": -0.54, "asymmetry": 0.18, "Vzz_axis": "along c (towards a neighbouring B)", "isotope": "11B", "quadrupole_coupling_size_MHz": 0.534, "highest_NQR_line_MHz": 0.268}, "B7": {"Vzz_1e21_V_per_m2": -0.3, "asymmetry": 0.93, "Vzz_axis": "along b", "isotope": "11B", "quadrupole_coupling_size_MHz": 0.294, "highest_NQR_line_MHz": 0.167}, "B8": {"Vzz_1e21_V_per_m2": -0.28, "asymmetry": 0.55, "Vzz_axis": "along b", "isotope": "11B", "quadrupole_coupling_size_MHz": 0.276, "highest_NQR_line_MHz": 0.145}}}, "structure": {"cell": {"a": 2.963, "b": 2.953, "c": 12.902}, "sites": [["Cr", "1a", 0, 0, 0], ["Cr", "1a", 0, 0, 0.3716], ["Cr", "1d", 0.5, 0.5, 0.5], ["Mn", "1b", 0, 0.5, 0.1838], ["Mn", "1c", 0.5, 0, 0.6842], ["Mn", "1d", 0.5, 0.5, 0.8721], ["B", "1a", 0, 0, 0.5437], ["B", "1a", 0, 0, 0.8267], ["B", "1b", 0, 0.5, 0.6193], ["B", "1b", 0, 0.5, 0.752], ["B", "1c", 0.5, 0, 0.1182], ["B", "1c", 0.5, 0, 0.251], ["B", "1d", 0.5, 0.5, 0.0435], ["B", "1d", 0.5, 0.5, 0.3261]], "relaxed_in": "r²SCAN", "starting_structure": "a calculated one from the Materials Project"}, "ground_state": {"method": "r²SCAN", "program": "dft", "energy_above_hull_meV_per_atom": 71, "magnetic_order": "ferromagnetic"}, "notes_on_the_results": {"notes": ["By Löwdin's projections, B3's p orbital along the axis of Vzz holds 0.91 electrons, and the two across it 0.89 each on average; B4's p orbital along the axis of Vzz holds 0.93 electrons, and the two across it 0.91 each on average; B6's p orbital along the axis of Vzz holds 0.91 electrons, and the two across it 0.89 each on average. These counts move charge from anions to cations, so they compare only between sites with like neighbours, and to about 0.03 electron. In our tests an imbalance of under 0.2 electron followed the gradient poorly.", "At Cr1, Cr2, Cr3, Mn1, Mn2 and Mn3, a coarser mesh of k-points may change the gradient by up to a quarter, or by 0.04 × 10²¹ V/m² where it is small.", "Where the asymmetry is near 1, Vzz's sign and axis say little."]}, "run_times": {"this_property": ["r²SCAN single point with electric field gradients, 2 runs (14 atoms, spin-polarised): 51 s (780 k-points) and 2.5 min (1,768 k-points) on 16 vCPUs (AMD EPYC).", "r²SCAN single point (14 atoms, 784 k-points, spin-polarised): 1.8 min on 16 vCPUs (AMD EPYC).", "Together these used 83 vCPU-minutes."]}}